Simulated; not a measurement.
{"formula": "V3W", "space_group": "Fm-3m", "property": "relaxed structure and formation energy", "method": {"name": "r²SCAN", "program": "dft", "known_error": "On magnetic metals in our tests, it missed measured formation enthalpies by 0.08 eV per atom and volumes by 2% on average. Its competing phases and elements may have used any of our builds. Put on one zero, their energies agreed within 0.13 meV per atom in nine of ten, but about one magnetic run in fifty ended in another state."}, "notes": ["A learned potential took the relaxation's first steps, and DFT finished it. No distortion of lower symmetry was looked for, except any that an order of spins or orbitals brings, so the crystal may be unstable against one.", "The values with spin–orbit coupling rest on a further run, with no atom moved and the spins started along c. All the others leave it out.", "The hull is built from a list of measured and predicted phases of these elements, in the same method. Most of those were relaxed by a learned potential and then loosely by DFT, which in a few left the potential's cell as it was.", "In our tests the cohesive energies of 22 transition metals missed by 0.4 eV per atom on average, and a compound carries its elements' errors in proportion.", "The states at the Fermi level are averaged over about 0.1 eV.", "A label such as V1 counts that element's sites, in the structure's order.", "The formation energy is relative to bcc V and bcc W.", "Our list of phases has no other structure of this formula, so none was compared.", "r²SCAN can give a metal moments that are too large, or that the real one lacks, and can choose the wrong order."], "caution": "Some of these results are doubtful; see the notes after them.", "structure": {"cell": {"a": 6.075}, "sites": [["V", "4a", 0, 0, 0], ["V", "8c", 0.25, 0.25, 0.25], ["W", "4b", 0.5, 0.5, 0.5]], "relaxed_in": "r²SCAN", "before_relaxation": {"source": "a calculated one from the Open Quantum Materials Database", "space_group": "Fm-3m", "cell": {"a": 6.064}, "sites": [["V", "4a", 0, 0, 0], ["V", "8c", 0.25, 0.25, 0.25], ["W", "4b", 0.5, 0.5, 0.5]]}}, "values": {"formation_energy_eV_per_atom": -0.047, "energy_above_hull_meV_per_atom": 1, "cohesive_energy_eV_per_atom": 5.54, "band_gap_eV": 0.0, "states_at_fermi_level_per_eV_per_atom": 1.2, "unenhanced_sommerfeld_coefficient_mJ_per_K2_per_mol_of_atoms": 2.83, "density_g_per_cm3": 9.98, "volume_Å3_per_atom": 14.01, "magnetic_order": "antiferromagnetic", "kind_of_order_is_decided_in_this_method": true, "net_moment_μB_per_formula_unit": 0.0, "formation_energy_with_spin_orbit_eV_per_atom": -0.039, "band_gap_with_spin_orbit_eV": 0.0, "states_at_fermi_level_with_spin_orbit_per_eV_per_atom": 1.19, "dimensions_of_bonding": 3, "is_polar": false, "nearest_neighbours_Å": {"V–V": 2.63, "V–W": 2.63}, "neighbours": {"V1": "8 V at 2.63 Å and 6 W at 3.04 Å", "V2": "4 W at 2.63 Å and 10 V (4 at 2.63 and 6 at 3.04 Å)", "W": "14 V (8 at 2.63 and 6 at 3.04 Å)"}, "lowest_mixture_of_other_formulas": [{"formula": "V2W", "space_group": "P-3m1", "share_of_atoms": 0.643, "formation_energy_eV_per_atom": -0.06, "structure_is_from": "Alexandria"}, {"formula": "V9W", "space_group": "P2_1/m", "share_of_atoms": 0.357, "formation_energy_eV_per_atom": -0.027, "structure_is_by_analogy": true}], "energy_above_that_mixture_meV_per_atom": 1}, "notes_on_the_results": {"notes": ["The relaxed crystal is itself among the listed phases, one built by analogy with a form of V₃Mo.", "In its magnetic order, a distortion strains the crystal by up to 0.7%, which is averaged out in the structure that is given."]}, "run_times": {"relaxation_and_ground_state": ["The learned potential PET-OMat, first guess at the structure, which DFT may not use (4 atoms): 11 s on 4 vCPUs (AMD EPYC).", "r²SCAN single point, 10 runs: from 5 s (4 atoms, 8×8×8 k-mesh, light settings) to 16 s (8 atoms, 256 k-points, spin-polarised, light settings) on 4 vCPUs (AMD EPYC), summing to 90 s.", "r²SCAN single point (8 atoms, 2,048 k-points, spin-polarised): 21 s on 16 vCPUs (AMD EPYC).", "r²SCAN relaxation, 3 runs (4 atoms): from 7 s (9×9×9 k-mesh, 4 steps) to 12 s (16×16×16 k-mesh, 4 steps) on 4 vCPUs (AMD EPYC), summing to 26 s.", "r²SCAN relaxation (8 atoms, 392 k-points, spin-polarised, 6 steps): 13 s on 16 vCPUs (AMD EPYC).", "r²SCAN single point with band energies (8 atoms, 2,048 k-points, bands at 213 k-points, spin-polarised): 22 s on 16 vCPUs (AMD EPYC).", "r²SCAN single point with density of states (8 atoms, 196 k-points, 1,568-point k-mesh for the density of states, spin-polarised): 10 s on 16 vCPUs (AMD EPYC).", "r²SCAN+SOC single point with density of states (8 atoms, 196 k-points, 1,568-point k-mesh for the density of states): 61 s on 16 vCPUs (AMD EPYC).", "Together these used 42 vCPU-minutes."]}}